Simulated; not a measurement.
{"formula": "CrZrF6", "space_group": "I4/mmm", "property": "band gap", "method": {"name": "HSE06, without phonons or spin–orbit coupling", "program": "dft", "known_error": "In our tests on 44 magnetic insulators of 3d metals, HSE06 missed the measured gap, mostly an edge of absorption, by 0.7 eV on average, and was usually too wide."}, "notes": ["Whether the gap is direct is judged in the zone of the magnetic cell, which is twice as large as the crystal's primitive cell and folds its bands.", "Excitations within a partly filled d shell can absorb light far below this gap.", "The remaining notes are on the crystal's structure and ground state.", "r²SCAN+U can choose the wrong magnetic order, or give one to a crystal that really has none.", "With a U, an order of the d orbitals can distort a crystal far more than it really does."], "caution": "The crystal's structure or ground state is in some doubt; see the notes after the results.", "values": {"band_gap_eV": 3.81, "gap_type": "direct", "least_direct_gap_eV": 3.81, "sizes_of_the_largest_moments_within_atomic_spheres_μB": {"Cr": 3.18}}, "structure": {"cell": {"a": 5.701, "c": 8.592}, "sites": [["Cr", "2a", 0, 0, 0], ["Zr", "2b", 0, 0, 0.5], ["F", "4e", 0, 0, 0.2689], ["F", "8h", 0.2484, 0.2484, 0]], "relaxed_in": "r²SCAN+U (U = 1 eV on Cr)", "starting_structure": "a calculated one from the Materials Project"}, "ground_state": {"method": "r²SCAN+U", "program": "dft", "energy_above_hull_meV_per_atom": 37, "band_gap_eV": 2.0, "magnetic_order": "antiferromagnetic"}, "notes_on_the_results": {"notes": ["The remaining notes are on the crystal's structure and ground state.", "The crystal's relaxation began in space group Fm-3m with 8 atoms in the primitive cell, and didn't keep that symmetry.", "The lowest calculated mixture of competing phases rests on the fitted energy of Cr, with which that metal's compounds are usually off by 0.1 eV for each of its atoms, and seldom by over 0.3. Alloys and other metal-rich compounds of Cr are left out in r²SCAN+U, and one of them might lower the mixture."]}, "run_times": {"this_property": ["HSE06 single point with band energies (16 atoms, 24 k-points, bands at 1 k-point, spin-polarised): 71 s on 16 vCPUs (AMD EPYC)."]}}